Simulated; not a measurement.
{"formula": "FeB", "space_group": "Pnma", "property": "relaxed structure and ground state", "method": {"name": "PBEsol", "program": "dft", "in_general": "The crystal is relaxed with density functional theory in a plane-wave PAW code, using PBEsol, a GGA functional, with spin. DFT starts from a learned potential's guess (PET-MAD or PET-OMat) where that lies near the starting structure, and from the starting structure too where the guess goes far. A few collinear magnetic orders are tried wherever a moment survives, and the relaxation keeps the starting symmetry unless such an order lowers it. All this is at 0 K, for perfectly ordered crystals, without zero-point energy, spin–orbit coupling, a Hubbard U or long-range dispersion forces."}, "structure": {"cell": {"a": 5.314, "b": 2.936, "c": 3.953}, "sites": [["Fe", "4c", 0.178, 0.25, 0.1215], ["B", "4c", 0.035, 0.25, 0.6208]], "relaxed_in": "PBEsol", "starting_structure": "a measured one from the Crystallography Open Database", "before_relaxation": {"space_group": "Pnma", "cell": {"a": 5.502, "b": 2.948, "c": 4.06}, "sites": [["Fe", "4c", 0.1771, 0.25, 0.1199], ["B", "4c", 0.0363, 0.25, 0.6141]]}}, "values": {"volume_Å3_per_atom": 7.71, "density_g_per_cm3": 7.18, "formation_energy_eV_per_atom": -0.44, "band_gap_eV": 0.0, "magnetic_order": "ferromagnetic", "net_spin_moment_μB_per_formula_unit": 1.11, "largest_atomic_spin_moment_μB": 1.13}, "measured": ["Measured at 300 K: a = 5.502 Å, b = 2.948 Å and c = 4.060 Å (Bocarsly et al., Chemistry of Materials, 2019; COD 4003012). The relaxed volume is 6.3% smaller. In the measured cell, the relaxed fractional coordinates put every atom within 0.03 Å of its measured place."], "notes_on_the_results": {"notes": ["Relaxed FeB: space group Pnma, 8 atoms in the primitive cell, 7.71 Å³ per atom, 7.18 g/cm³", "Neighbours: Fe has 7 B (6 at 2.12 and 1 at 2.13 Å) and 10 Fe (6 at 2.58, 2 at 2.84 and 2 at 2.94 Å). B has 2 B at 1.79 Å (110° apart) and 7 Fe (6 at 2.12 and 1 at 2.13 Å).", "Formation energy: −0.440 eV per atom, from hcp Fe (space group P6_3/mmc, antiferromagnetic in PBEsol, unlike the real metal; PBEsol puts this form 37 meV per atom lower than bcc Fe) and α-rhombohedral B (space group R-3m).", "Magnetism: ferromagnetic, with a net moment of 1.11 μB per formula unit (μ₀M = 0.840 T). The moments within atomic spheres, whose radii are about 0.4 of each atom's shortest bond and so grow with it, are Fe 1.13, B −0.04 μB.", "This is the lowest state found from 19 collinear starts. On the structure relaxed from parallel spins, rougher runs with fewer k-points give the states these energies in meV per Fe, by the share of Fe–Fe pairs that are opposed: parallel, 0; 1/3 at 2.58 Å and half at 2.84 Å, +41; 5/12 at 2.58 Å and 1/4 at 2.84 Å, +48; all at 2.58 Å and none at 2.84 Å, +61. With each relaxed and with the full k-points, the best other state lies 30 meV per Fe higher. The list leaves out further states, from +67 up.", "Band gap (PBEsol): none, so it is a metal. The density of states at the Fermi level, averaged over about 0.1 eV, is 0.82 per eV per atom. Its spin polarisation is 79%, in favour of the minority spin."]}, "run_times": {"this_calculation": ["PBEsol single point, 17 runs (8 atoms): from 3 s (540 k-points, light settings) to 26 s (1,560 k-points, spin-polarised) on 4 vCPUs, summing to 3.1 min.", "PBEsol single point, 12 runs (spin-polarised): from 4 s (16 atoms, 280 k-points, light settings) to 37 s (32 atoms, 400 k-points) on 16 vCPUs, summing to 2.9 min.", "PBEsol relaxation, 5 runs (spin-polarised): from 22 s (8 atoms, 630 k-points, 7 steps) to 3.4 min (16 atoms, 320 k-points, 11 steps) on 16 vCPUs, summing to 9.9 min.", "PBEsol single point with band energies (8 atoms, 1,560 k-points, bands at 540 k-points, spin-polarised): 10 s on 16 vCPUs (AMD EPYC).", "Together these used 3.7 vCPU-hours."]}}